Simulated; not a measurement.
{"formula": "CuFeSe2", "space_group": "P-42m", "property": "band gap and magnetic moments under pressure", "method": {"name": "r²SCAN, from cells of slightly less and more volume with the shape and atoms relaxed, at 0 K", "program": "dft", "known_error": "In our tests of r²SCAN on nine mostly stiff crystals without moments, the gap's dE/d ln V was on average 1.0 eV from the measured one and its dE/dP 7 meV per GPa, though a soft crystal's error per GPa can be many times that, and those tests say nothing of a magnet's slopes."}, "notes": ["The remaining notes are on the crystal's structure and ground state.", "A real form can lie above another if it is made at high pressure or temperature. DFT can also misrank two forms, as r²SCAN puts rutile above anatase, and hcp Co above bcc.", "r²SCAN's large moments can open a gap in a chalcogenide or pnictide of Fe, Co or Ni that is really a metal, as FeSe is, though a real gap may also be over twice as wide.", "r²SCAN can choose the wrong magnetic order, or give one to a crystal that really has none."], "caution": "The crystal's structure or ground state is in some doubt; see the notes after the results.", "values": {"gap_slope_with_pressure_meV_per_GPa": -59.6, "gap_slope_with_log_volume_eV": 2.37, "least_direct_gap_slope_with_log_volume_eV": 2.55, "log_moment_slope_with_log_volume": 0.24, "hydrostatic_bulk_modulus_GPa": 39.8}, "structure": {"cell": {"a": 5.53, "c": 5.45}, "sites": [["Cu", "1a", 0, 0, 0], ["Cu", "1c", 0, 0, 0.5], ["Fe", "2e", 0.5, 0, 0], ["Se", "4n", 0.2599, 0.2599, 0.2549]], "relaxed_in": "r²SCAN", "starting_structure": "a measured one from the Crystallography Open Database"}, "ground_state": {"method": "r²SCAN", "program": "dft", "energy_above_hull_meV_per_atom": 25, "band_gap_eV": 0.45, "magnetic_order": "antiferromagnetic"}, "notes_on_the_results": {"notes": ["With 2% less and more volume (steps of 0.02 in ln V), and the shape and atoms relaxed, in the same magnetic order, the pressure changes by +0.83 and −0.76 GPa, which is a bulk modulus of 39.8 GPa. Each 1% of volume changes a by 0.27% and c by 0.46%.", "The r²SCAN gap changes by −48 meV when squeezed and by +47 meV when stretched, so dE/d ln V is 2.37 eV and dE/dP is −59.6 meV per GPa.", "The least direct gap changes by −52 meV when squeezed and by +50 meV when stretched, so its dE/d ln V is 2.55 eV and its dE/dP is −64.0 meV per GPa.", "The integral of the spin density's size, which is 0.95 μB per atom, changes by −0.50% when squeezed and by +0.47% when stretched, so d ln m/d ln V is 0.24.", "The remaining notes are on the crystal's structure and ground state.", "The crystal's relaxation began in space group P-42c with 16 atoms in the primitive cell, and ended within 0.03 Å of the higher symmetry of space group P-42m.", "The crystal lies 25 meV per atom above another structure of this formula, one from our own calculations in space group P-42m too but with its atoms arranged differently."]}, "run_times": {"this_property": ["r²SCAN relaxation in a fixed cell, 5 runs (16 atoms, 128 k-points, spin-polarised): from 40 s (1 step) to 1.9 min (3 steps) on 16 vCPUs (AMD EPYC), summing to 5.1 min.", "r²SCAN single point with band energies, 3 runs (16 atoms, 128 k-points, bands at 20 k-points, spin-polarised): 33 to 40 s each on 16 vCPUs (AMD EPYC), summing to 1.8 min.", "Together these used 1.8 vCPU-hours."]}}